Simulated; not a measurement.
{"formula": "BaCuSeF", "space_group": "P4/nmm", "property": "the band gap in LAK, TASK, mTASK or HLE17, semilocal stand-ins for a hybrid", "method": {"name": "a meta-GGA made for gaps, starting from the crystal as relaxed in r²SCAN", "program": "VASP 6.6.1", "settings": {"functional": "mTASK"}, "run_in": "mTASK", "in_general": "Each meta-GGA is self-consistent on the ground state's structure and magnetic order, without spin–orbit coupling. Against measured gaps, our mean signed errors for s–p semiconductors and for insulators over 4.5 eV were: TASK +0.1 and −0.5 eV, mTASK +0.4 and +0.5, LAK −0.2 and −2.4, HLE17 −0.3 and −1.7, and r²SCAN −0.6 and −2.5. All were low for oxides with empty d shells, and TASK averaged −0.7 in oxides and fluorides. VASP gives the levels, and our own scripts find the band edges. Any check in GPAW calls Libxc through a wrapper of our own for LAK and HLE17, and makes some of its PAW files afresh."}, "structure": {"origin_choice": 2, "cell": {"a": 4.221, "c": 9.17}, "sites": [["Ba", "2c", 0.25, 0.25, 0.3288], ["Cu", "2a", 0.75, 0.25, 0], ["Se", "2c", 0.25, 0.25, 0.8483], ["F", "2b", 0.75, 0.25, 0.5]], "relaxed_in": "r²SCAN", "starting_structure": "a calculated one from the Materials Project"}, "values": {"band_gap_in_mTASK_in_eV": 2.44, "excess_of_the_least_direct_gap_over_the_band_gap_in_mTASK_in_eV": 0}, "notes_on_the_results": {"notes": ["Band gap in mTASK, by VASP, on the structure that r²SCAN gave: 2.44 eV, direct, at Γ.", "Band gap in r²SCAN itself, by our DFT code in the ground state: 1.73 eV, direct, at Γ."]}, "run_times": {"this_calculation": ["VASP, mTASK ground state and band-edge search (8 atoms, 64 k-points): 2.5 min on 16 vCPUs (Intel Xeon)."]}}